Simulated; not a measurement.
{"formula": "CaHf3N4", "space_group": "P6_3/mmc", "property": "optical response and colour of a metal", "method": {"name": "r²SCAN", "program": "dft", "known_error": "In our tests on 21 metals, its reflectance near 633 nm missed the measured one by 4 percentage points in the median, but by 19 to 28 in copper, TiN and AuAl₂, and in an earlier test by 38 in VN."}, "notes": ["The spectrum is that of independent particles, without local fields or spin–orbit coupling. The free electrons' damping isn't calculated, but taken as 0.1 eV. The transitions between bands are smeared by 0.1 eV, and their lifetimes, which would smooth peaks and dips, are left out.", "A reflectance is a flat surface's at normal incidence, and the colour is that of its mirror reflection in daylight. They and ε are means over polarisations. The film is free-standing and has that mean ε, and the sunlight is AM1.5G. The sphere is far smaller than the wavelength, and a value for a range is a mean over photon energy. The dip is the lowest clear local minimum from 390 to 750 nm, and its place is only rough.", "The lowest plasmon is taken as the first energy at which ε₁ rises through zero with an ε₂ under 2, or under 5 if that zero is sharp. The strongest peak of energy loss can lie far higher."], "values": {"unscreened_plasma_energy_of_free_electrons_eV": 4.71, "least_unscreened_plasma_energy_over_polarisations_eV": 4.01, "polarisation_of_plasmon_and_onset": "across c", "lowest_plasmon_eV": 2.45, "interband_onset_eV": null, "width_of_clear_window_above_plasmon_eV": 0.45, "reflectance_percent": {"450 nm": 12, "550 nm": 74, "633 nm": 81, "650 nm": 79}, "permittivity_at_633_nm": {"ε1": -8.3, "ε2": 3.6}, "dip_in_reflectance": {"wavelength_nm": 440, "reflectance_percent": 10}, "interband_ε2": {"0.5 eV": 13, "0.75 eV": 4.1, "1 eV": 26, "1.25 eV": 17, "1.5 eV": 13, "2 eV": 2.8, "3 eV": 1.9, "5 eV": 4.2}, "plasmonic_quality_−ε1/ε2_at_633_nm": 2.3, "colour_CIELAB": {"L*": 86, "a*": -2, "b*": 69, "C*": 69}, "sunlight_absorbed_by_an_opaque_piece_percent": 37, "daylight_through_a_10_nm_film_percent": 78, "width_of_hyperbolic_range_eV": 0.22, "absorption_of_a_small_sphere_in_water_um2_per_um3": {"400 to 700 nm": 39, "700 to 1350 nm": 7.1}, "mean_interband_ε2_from_800_to_2500_nm": 14}, "structure": {"cell": {"a": 3.228, "c": 21.707}, "sites": [["Ca", "2c", "1/3", "2/3", 0.25], ["Hf", "2a", 0, 0, 0], ["Hf", "4f", "1/3", "2/3", 0.6215], ["N", "4e", 0, 0, 0.175], ["N", "4f", "1/3", "2/3", 0.0603]], "relaxed_in": "r²SCAN", "starting_structure": "a calculated one from the Alexandria database"}, "ground_state": {"method": "r²SCAN", "program": "dft", "energy_above_hull_meV_per_atom": 25, "magnetic_order": "none"}, "notes_on_the_results": {"notes": ["The free electrons' plasma energy is 4.71 eV (5.0 across c and 4.0 along c). The plasmon is given for light polarised across c, where the crystal conducts best. With the transitions between bands, the lowest plasmon lies at 2.45 eV, where that polarisation's ε₁ rises through zero and ε₂, with the free electrons' part, is 0.58. By axis, the lowest plasmons are: 2.45 eV across c and 2.78 eV (a zero at 0.65 eV is too damped) along c.", "Up to 8 eV, the mean ε₂ of the transitions between bands has a local peak of 26 at 1.1 eV. For light polarised across c, the ε₂ of the transitions between bands is already over 1 at 0.3 eV, the lowest energy that is looked at, so no onset is given. But it falls under 1 higher up. Counting only energies below 5 eV, it stays there longest from 2.00 eV, and that stretch ends at 2.90 eV. It stays under 1 from the plasmon up to 2.90 eV, which is a clear window of 0.45 eV.", "At 633 nm, by axis, ε is −8.0 + 1.8i across c and −9.0 + 7.3i along c. Depending on the polarisation, it reflects 87% across c and 69% along c, a contrast of 18 points.", "Between 0.5 and 5 eV, a small sphere of it in water absorbs with its most prominent peak at 2.16 eV, where its cross-section for each volume is 216 μm² per μm³ and ε is −3.5 + 0.74i for the polarisation that absorbs most. The sphere's plasmon needs ε₁ near −3.5 and a small ε₂.", "From 0.69 eV to 0.91 eV the crystal is hyperbolic: ε₁ is negative for one polarisation and positive for another, and in both larger in size than ε₂. The loss matters least at 0.76 eV, where ε is −54 + 9.8i across c and 22 + 7.8i along c. Its lower end is set by the positive ε₁, and just beyond it ε is 6.1 + 6.8i along c. Its upper end is set by the positive ε₁, and just beyond it ε is 47 + 50i along c."]}, "run_times": {"this_property": ["r²SCAN single point with independent-particle optics (16 atoms, 392 k-points, 213 bands, k·p interpolation between the k-points): 3.7 min on 4 vCPUs (AMD EPYC)."]}}